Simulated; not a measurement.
{"formula": "CuHTe", "space_group": "P-1", "property": "plasma frequency and Fermi velocity", "method": {"name": "r²SCAN+rVV10", "program": "The DFT code and BoltzTraP2 26.3.1", "known_error": "In our tests on 28 metals, its plasma frequencies missed the measured ones by 13% in the median and were mostly too high, most of all in the magnets Fe and FeSn, at 1.7 and 2.6 times the measured."}, "notes": ["BoltzTraP2 interpolated the bands from 2692 irreducible k-points. The sums over the Fermi surface are at 300 K, without spin–orbit coupling. The plasma frequency is Drude's, unscreened. All electrons are taken to have one mean free path λ, which isn't calculated. Correlations that make electrons heavier are left out."], "structure": {"cell": {"a": 3.202, "b": 3.99, "c": 9.199, "alpha": 102.53, "beta": 99.82, "gamma": 90.04}, "sites": [["Cu", "2i", 0.2358, 0.235, 0.4705], ["H", "2i", 0.434, 0.9896, 0.0286], ["Te", "2i", 0.1434, 0.6415, 0.2839]], "relaxed_in": "r²SCAN+rVV10", "starting_structure": "a calculated one from the Open Quantum Materials Database"}, "values": {"plasma_frequency_eV": 4.84, "rms_fermi_velocity_1e5_m_per_s": 8.72, "resistivity_times_mean_free_path_1e-16_ohm_m2": 19.7, "lowest_plasma_frequency_eV": 0.23, "highest_plasma_frequency_eV": 7.08, "resistivity_times_mean_free_path_along_best_axis_1e-16_ohm_m2": 11.1, "resistivity_times_mean_free_path_along_worst_axis_1e-16_ohm_m2": null}, "ground_state": {"method": "r²SCAN+rVV10", "program": "dft", "energy_above_hull_meV_per_atom": 18, "magnetic_order": "none"}, "notes_on_the_results": {"notes": ["The plasma frequency is 7.08 eV along a, 4.47 along b and 0.23 normal to the ab plane, with a root mean square of 4.84. On their own k-mesh, these sums have 0.22 states per eV and atom at the Fermi level.", "The resistivity times λ is 11.1 × 10⁻¹⁶ Ω m² along a, 16.0 along b and 5800 normal to the ab plane, with a harmonic mean of 19.7. A product of over 999 isn't given as a value, since it is only rough, and the k-mesh's noise can make it far too low."]}, "run_times": {"this_property": ["r²SCAN+rVV10 single point with band energies, 6 runs (6 atoms, 432 k-points): from 7 s (bands at 362 k-points) to 10 s (bands at 1,346 k-points) on 16 vCPUs (AMD EPYC), summing to 50 s.", "BoltzTraP2, band interpolation and Boltzmann transport, 3 runs (6 atoms, 3 bands): from 5 s (362 irreducible k-points) to 29 s (2,692 irreducible k-points) on 4 vCPUs, summing to 40 s.", "Together these used 16 vCPU-minutes."]}}